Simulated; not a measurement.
{"compound": "Hf(C14H18)2", "formula": "C28H36Hf", "g_per_mol": 551.1, "ligands_with_charges_guessed_from_their_bond_lengths": {"C14H18": "bound by 8 C"}, "crystal": "The start is a measured structure (at 150 K, Chadwick et al., 2016, doi:10.1021/acs.organomet.6b00301; COD 4088679). As it's used here, it's in C222_1 and is made of molecules, with 8 C28H36Hf in a primitive cell.", "method": "Plane-wave PAW DFT in VASP 6.6.1, at 520 eV, without spin–orbit coupling. rev-vdW-DF2 relaxed the crystal, with its cell and in its starting symmetry unless a mode at Γ proved clearly unstable, and the free molecule. r²SCAN-D4, r²SCAN+rVV10 and, in all but the dearest crystals, PBE0-D4 are single points on those structures. The compound is taken to stay this crystal and to evaporate whole: melting, other crystal forms, the loss of a ligand and decomposition weren't calculated, so a value doesn't show that it can be sublimed. Each molecule is in a cube that keeps it over 9 Å from its images, with a dipole correction. The crystal's k-mesh is 1×1×1 for its energies, in a primitive cell of 16.3×16.3×18.6 Å, and repeats over at least 10.5 Å for its relaxation. PBE0's exact exchange is cut off at 7 Å in both phases. No larger or smaller molecule was tried in the vapour. Its vibrations weren't calculated, so it has no vapour pressure, and the crystal's stability is untested.", "known_errors": ["In a check against measurements, rev-vdW-DF2 met our marks for enthalpies and temperatures, but missed our mark for changes between like compounds. They're mostly halides, carbonyls, cyclopentadienyls and β-diketonates, with no amide or alkoxide. Some vibrations, single points and gases' shapes were redone after its first scores.", "On 69 measured crystals the enthalpy's mean error was 13% in rev-vdW-DF2, 13% in r²SCAN-D4, 19% in r²SCAN+rVV10 and 11% in PBE0-D4, with biases of +8%, +3%, +17% and +3%. Part of that is the measurements', as two of one compound differ by 13% on average, in the 39 that have several. In rev-vdW-DF2 the change between 92 like pairs was off by 14 kJ/mol (81% of its mean size), with the right sign in 40 of the 53 changes of 10 kJ/mol or more.", "On 29, the kelvins at which a measured pressure is reached were off by 8%, 12%, 8% and 12%, in that order of methods, and the pressures by a mean 1.0, 1.6, 1.0 and 1.7 powers of ten. For the 16 metal-organics, hypothetical packings included, log10 of the calculated pressure over the measured one averaged +1.2, +1.9, +0.1 and +2.4, and 9 M(acac)3's entropies of sublimation were 12 to 20% too high, which r²SCAN+rVV10's high enthalpies offset.", "Hypothetical packings were off by 24% in 25 enthalpies and 15% in 6 temperatures, in rev-vdW-DF2. The worst temperature, ZrBr4's, was off by -44%.", "A second DFT program, our DFT code, repeated 44 early crystals' static energies on the same structures. It differed by a mean 1.5% in r²SCAN+rVV10, but was always lower in rev-vdW-DF2: by 4 to 7% for compounds with carbon, and by up to 18% for halides.", "In small crystals, 680 eV (six tested) or finer grids (five) moved the static energies by 0.6% at most. Another 3 Å on the least vacuum and the mesh's least repeat (eleven) moved them by up to 0.3%, or 2% in SbI3. A larger cell for the vibrations moved six crystals' entropies by up to 1.6%, and their lowest optical modes by up to 7%, but in 39 whose first cell had forces of over 0.04 eV/Å it moved the entropy by up to 6%, and in 17 of those a low mode by 10 to 58%. ", "For a random 30 early molecules of over 35 atoms, a longer search of the gas's shapes, from another seed, gained at most 0.6 kJ/mol (0.3% of the static energy). "], "spin": {"net_unpaired_electrons": "0", "about": "No other spin of the crystal's own molecule was calculated."}, "sublimation": [{"change": "Hf(C14H18)2, crystal → Hf(C14H18)2, gas", "static_energy_kJ_per_mol": {"rev-vdW-DF2": 148.8, "r²SCAN-D4": 126.5, "r²SCAN+rVV10": 154.6, "PBE0-D4": 118.9, "range": "35.7 kJ/mol, 26% of their mean size"}, "enthalpy_at_298_K_kJ_per_mol_guessed_as_2RT_less": {"rev-vdW-DF2": 143.9, "r²SCAN-D4": 121.5, "r²SCAN+rVV10": 149.6, "PBE0-D4": 114.0, "range": "35.6 kJ/mol, 27% of their mean size"}}], "parts_of_the_first_static_energy_kJ_per_mol": {"parting_the_rigid_molecules_in_rev-vdW-DF2": 157.5, "their_relaxing_in_the_gas_in_rev-vdW-DF2": -8.7, "the_D4_term_of_r²SCAN-D4": 89.8, "the_D4_term_of_PBE0-D4": 143.4}, "in_rev-vdW-DF2": {"mean_bonds_Å": {"measured": {"Hf–C": 2.49}, "relaxed_crystal": {"Hf–C": 2.494}, "gas": {"Hf–C": 2.496}}, "crystal": {"density_g_per_cm3": 1.672, "short_contacts_between_molecules_Å": {"C···H": 2.51, "H···H": 2.06, "C···C": 3.5}, "space_group": "C222_1", "hall_symbol": "C 2c 2", "cell_Å_and_degrees": [17.036, 27.697, 18.554, 90.0, 90.0, 90.0], "fractional_sites": "Hf 0.7426 0.7523 0.1266; Hf 0.4936 0.0000 0.0000; Hf 0.5000 0.4987 0.7500; C 0.3770 0.3031 0.2765; C 0.6086 0.8025 0.9767; C 0.5311 0.6978 0.1039; C 0.4525 0.1991 0.1474; C 0.4276 0.3190 0.1138; C 0.6928 0.8138 0.2910; C 0.7918 0.8131 0.9620; C 0.5573 0.8190 0.1395; C 0.6168 0.6915 0.2519; C 0.6549 0.6836 0.9753; C 0.3295 0.1851 0.2764; C 0.3672 0.1926 0.9997; C 0.3220 0.3108 0.2147; C 0.6631 0.8104 0.0386; C 0.6181 0.6926 0.1114; C 0.3658 0.1932 0.1401; C 0.3454 0.3181 0.1424; C 0.7376 0.8145 0.2212; C 0.7475 0.8140 0.0321; C 0.6396 0.8181 0.1107; C 0.6577 0.6901 0.1802; C 0.6720 0.6855 0.0545; C 0.3121 0.1860 0.1972; C 0.3263 0.1903 0.0714; C 0.7756 0.8306 0.1016; C 0.7095 0.8307 0.1514; C 0.2369 0.1739 0.1649; C 0.2473 0.1740 0.0869; C 0.6261 0.0455 0.8472; C 0.3622 0.0557 0.1494; C 0.4406 0.0599 0.8334; C 0.6787 0.0623 0.0069; C 0.3084 0.0623 0.9873; C 0.5463 0.0696 0.1610; C 0.5703 0.0552 0.9078; C 0.4171 0.0611 0.0871; C 0.4877 0.0623 0.9013; C 0.5956 0.0634 0.9805; C 0.3917 0.0644 0.0134; C 0.4996 0.0683 0.0925; C 0.4599 0.0772 0.9716; C 0.5276 0.0786 0.0205; C 0.1353 0.0488 0.6009; C 0.7896 0.9436 0.7767; C 0.4513 0.5595 0.5853; C 0.1849 0.0647 0.7639; C 0.9164 0.9312 0.9024; C 0.8717 0.9380 0.6264; C 0.0799 0.0568 0.6623; C 0.8764 0.9390 0.7670; C 0.4956 0.5605 0.6554; C 0.1029 0.0643 0.7347; C 0.9317 0.9321 0.8228; C 0.9142 0.9366 0.6974; C 0.4671 0.5771 0.7249; C 0.5062 0.4205 0.7889; H 0.3480 0.2856 0.3226; H 0.4007 0.3382 0.2953; H 0.4278 0.2809 0.2610; H 0.6372 0.7837 0.9315; H 0.5871 0.8377 0.9564; H 0.5565 0.7816 0.9926; H 0.5135 0.7066 0.0483; H 0.5069 0.7256 0.1399; H 0.5024 0.6635 0.1191; H 0.4695 0.2104 0.2020; H 0.4763 0.2256 0.1091; H 0.4818 0.1644 0.1356; H 0.4343 0.2965 0.0651; H 0.4445 0.3561 0.0986; H 0.4704 0.3066 0.1540; H 0.6295 0.8084 0.2820; H 0.6993 0.8481 0.3212; H 0.7128 0.7846 0.3269; H 0.7824 0.8464 0.9302; H 0.7737 0.7826 0.9276; H 0.3554 0.3097 0.9708; H 0.5142 0.8075 0.0988; H 0.5412 0.8560 0.1558; H 0.5502 0.7957 0.1874; H 0.5762 0.7225 0.2557; H 0.6588 0.6947 0.2968; H 0.5815 0.6586 0.2611; H 0.6953 0.7067 0.9441; H 0.5947 0.6953 0.9626; H 0.1619 0.1465 0.9544; H 0.2880 0.2076 0.3073; H 0.3890 0.1982 0.2885; H 0.3248 0.1481 0.2984; H 0.3249 0.1958 0.9551; H 0.4070 0.2240 0.9961; H 0.4029 0.1600 0.9897; H 0.6737 0.0209 0.8637; H 0.6540 0.0796 0.8300; H 0.5969 0.0295 0.8002; H 0.3165 0.0284 0.1391; H 0.3314 0.0903 0.1591; H 0.3929 0.0457 0.1994; H 0.3776 0.0556 0.8444; H 0.4470 0.0929 0.8002; H 0.4589 0.0293 0.7994; H 0.7040 0.0990 0.0079; H 0.6832 0.0474 0.0618; H 0.7165 0.0404 0.9718; H 0.3019 0.0396 0.9388; H 0.2867 0.0988 0.9733; H 0.2686 0.0479 0.0287; H 0.5316 0.0393 0.1969; H 0.5358 0.1030 0.1923; H 0.6098 0.0678 0.1503; H 0.1842 0.0249 0.6162; H 0.1616 0.0835 0.5839; H 0.1058 0.0329 0.5538; H 0.7641 0.9720 0.7425; H 0.7611 0.9094 0.7607; H 0.7733 0.9511 0.8330; H 0.4604 0.5929 0.5536; H 0.8877 0.0559 0.5941; H 0.9696 0.0291 0.5509; H 0.1914 0.0413 0.8117; H 0.2278 0.0529 0.7234; H 0.2019 0.1015 0.7805; H 0.8565 0.9430 0.9158; H 0.4574 0.4547 0.9322; H 0.4237 0.3944 0.9246; H 0.9130 0.9399 0.5808; H 0.8349 0.9055 0.6186; H 0.8325 0.9696 0.6224"}, "gas": {"Hf(C14H18)2": {"search": "The learned potential OrbMol-v2 relaxed 32 shaken starts, with any groups turned, and no other isomer tried. DFT relaxed the shape that it has in the crystal's start, and the potential's lowest. They ended within 0.3 kJ/mol.", "ligand_atoms_at_bonding_distance": "Hf has 16 C", "dipole_D": 0.0, "structure_Å": "Hf 0.000 0.000 0.000; C 1.195 3.642 0.703; C 1.676 -3.310 -1.191; C -0.777 -3.227 2.042; C -2.094 2.895 -1.555; C 2.052 1.335 2.643; C 1.235 2.601 -2.302; C 2.462 -2.174 1.674; C 1.320 -0.945 -3.216; C -1.736 -3.099 -0.987; C -1.132 -0.422 3.394; C -2.240 0.032 -2.821; C -1.961 2.672 1.615; C 1.455 2.235 0.267; C 1.746 -1.865 -0.811; C -1.214 -1.996 1.314; C -1.987 1.626 -0.770; C 1.824 1.168 1.168; C 1.483 1.782 -1.071; C 2.107 -1.368 0.462; C 1.555 -0.777 -1.742; C -1.650 -1.949 -0.030; C -1.352 -0.699 1.934; C -2.027 0.308 -1.360; C -1.939 1.534 0.639; C 2.264 0.070 0.331; C 1.988 0.421 -1.053; C -2.188 -0.620 -0.260; C -2.064 0.129 0.982; H 0.524 4.176 0.015; H 2.144 4.207 0.736; H 0.757 3.689 1.710; H 1.402 -3.953 -0.342; H 2.663 -3.652 -1.552; H 0.957 -3.491 -2.001; H -0.063 -3.000 2.846; H -0.312 -3.966 1.374; H -1.649 -3.716 2.512; H -1.651 2.802 -2.555; H -1.614 3.743 -1.047; H -3.158 3.161 -1.696; H 2.050 0.368 3.166; H 3.026 1.815 2.849; H 1.276 1.961 3.111; H 0.595 2.079 -3.030; H 2.187 2.825 -2.816; H 0.754 3.561 -2.068; H 1.995 -1.779 2.591; H 3.553 -2.162 1.842; H 2.156 -3.225 1.574; H 0.594 -1.745 -3.429; H 2.256 -1.205 -3.745; H 0.934 -0.023 -3.673; H -1.166 -3.970 -0.636; H -1.360 -2.838 -1.989; H -2.785 -3.419 -1.115; H -1.021 0.654 3.590; H -0.227 -0.920 3.776; H -1.983 -0.779 4.004; H -1.964 -0.998 -3.084; H -1.643 0.704 -3.458; H -3.299 0.169 -3.107; H -1.231 2.539 2.429; H -1.744 3.634 1.131; H -2.955 2.756 2.089"}}}, "run_times": ["r²SCAN single point on a molecule, to choose its spin, in VASP (65 atoms): 103 s on 16 vCPUs (AMD EPYC).", "rev-vdW-DF2 relaxation of a crystal and its cell in VASP, 2 runs (520 atoms): 4,322 to 10,965 s each on 32 vCPUs (AMD EPYC).", "single points on a crystal, up to r²SCAN+rVV10, in VASP (520 atoms): 2,591 s on 32 vCPUs (AMD EPYC).", "single points on a crystal, up to PBE0, in VASP (520 atoms): 6,238 s on 32 vCPUs (AMD EPYC).", "rev-vdW-DF2 single point on a molecule in its crystal's shape, in VASP, 3 runs (65 atoms): 143 to 155 s each on 16 vCPUs (AMD EPYC, Intel Xeon).", "a search of a molecule's shapes, with the learned potential OrbMol-v2 (65 atoms): 418 s on 8 vCPUs (AMD EPYC).", "rev-vdW-DF2 relaxation of a molecule in VASP, 2 runs (65 atoms): 857 to 1,734 s each on 16 vCPUs (AMD EPYC, Intel Xeon).", "single points on a molecule, up to r²SCAN+rVV10, in VASP (65 atoms): 500 s on 16 vCPUs (AMD EPYC).", "single points on a molecule, up to PBE0, in VASP (65 atoms): 414 s on 16 vCPUs (Intel Xeon)."]}